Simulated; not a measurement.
{"subject": "Diffusion of one Mo adatom on W(110) with Ga in a quarter of its top layer", "series": ["Adatoms on W(110) with Ga in a quarter of its top layer, in which the adatom changes", "Mo adatoms on W(110), with a solute in a quarter of its top layer, in which the solute changes"], "substrate": "The cell has Ga₄W₆₀ and one adatom, in 10.95 × 10.95 Å at 109°, and is 22.2 Å high. It was cut from the bcc crystal (a = 3.162 Å in r²SCAN+rVV10), with close-packed rows along x, and its lowest 32 atoms are held. The added element's arrangement is a chosen model, p(2×2), and wasn't compared with others, such as mixed, clustered or misfitted ones. The clean slab was relaxed in each semilocal method, also from one random shake, which found nothing lower by over 0.02 eV. No other reconstruction was tried, whatever the real face does.", "method": {"r²SCAN+rVV10": "Plane-wave PAW in the DFT code, with a cutoff of 450 eV (the middle of a smooth one), 3 × 3 k-points centred on Γ, Gaussian smearing of 0.15 eV extrapolated to zero, and a dipole correction. Spin is collinear, with a free moment. Each site and saddle is converged to 0.03 eV/Å on DFT's own forces, and each saddle's DFT curvature along its path is negative or nearly zero, unless a doubt says otherwise. Forces had an SCF tolerance of 1e-6 eV an atom, which is looser than the default. Each energy had the default, and the program's search for lower electronic states.", "PBEsol": "Converged in the same way at its own lattice constant (-0.2%), with a cutoff of 420 eV. Its points began at r²SCAN+rVV10's, and it had no search of its own for other sites or paths.", "RPBE": "Converged in the same way at its own lattice constant (+1.1%), with a cutoff of 420 eV. Its points began at r²SCAN+rVV10's, and it had no search of its own for other sites or paths.", "search": "The learned potential PET-MAD-S v1.6.0 and then PET-OMAD-S v1.0.0, corrected to this case's 27 r²SCAN+rVV10 points, proposed the structures. From 14 unlike places it found 2 sites and traced 4 paths between sites, and 3 exchanges with one surface atom, of which DFT followed the lowest if it came within about 0.6 eV of the hops. Every energy here is DFT's, but which sites a saddle joins, and the stability of each point in other directions, rest on that corrected potential. An exchange that DFT didn't follow can still end far below the adatom's lowest site.", "left_out": "The energies have no zero-point or thermal part, and no spin–orbit coupling. The cell is neutral, and the surface has no defects but those named."}, "known_errors": ["No measurement on a strained, capped, alloyed or partly covered metal was compared. Against 87 measured barriers on flat faces, mostly of metals, r²SCAN+rVV10's median error is 26% (0.08 eV), more often too high than too low, which misses our mark of 20%. Between cases that share an adatom or a substrate and differ by over 0.1 eV, it has the right order in 169 of 186 pairs, with a mean error of 47% of the mean difference. The measurements have errors too, and those of different laboratories sometimes differ severalfold. On the 67 that all three have, the median errors are 25% in r²SCAN+rVV10, 26% in PBEsol and 19% in RPBE.", "Against 26 measured adsorption energies of metal atoms, nearly all on metals, r²SCAN+rVV10's median error is 26% (0.53 eV; always guessing the measured median gives 15%), and it binds too strongly in 21. That misses our mark of 10%.", "A harder search from other starts, begun on another potential, was made for 24 random cases of this sort. It changed none of 31 barriers by over 0.03 eV, and 2 more had a value in only one of the searches. Rearranged structures are only met by chance, and it met one over 0.1 eV below the usual search's lowest in 1 of those cases. In one its lowest site was 1.6 eV (20%) higher.", "In 15 random cases on flat metals, two more layers with a finer k-mesh and more vacuum changed barriers by a mean of 0.01 eV (2% of their mean size) and at most 0.03 eV, and adsorption energies by a mean of 0.04 eV (1% or less of their mean size) and at most 0.14 eV. In 1 case the larger cell gave no barrier. In one more the two cells' lowest sites were unlike structures, 2.8 eV apart.", "In 11 random cases on flat metals, a wider cell changed barriers by a mean of 0.01 eV (3% of their mean size) and at most 0.07 eV, and adsorption energies by a mean of 0.04 eV (1% of their mean size) and at most 0.11 eV. In one more the two cells' lowest sites were unlike structures, 1.1 eV apart."], "meanings": "An adsorption energy is from the clean slab and the free atom, and is negative where the atom binds. A barrier for hopping is the highest saddle on the lowest route that was found from the adatom's lowest site to a copy of it, less that site's energy. A structure counts as rearranged, and not as a site, if an atom of the slab has left its place, or if the adatom lies over 2 Å below where it would touch the slab from above (by covalent radii).", "energies_eV": {"barrier for hopping, in the easiest direction": {"r²SCAN+rVV10": 1.457, "PBEsol": 1.453, "RPBE": 1.45}, "adsorption energy": {"r²SCAN+rVV10": -4.715, "PBEsol": -5.789, "RPBE": -4.595}}, "agreement_between_methods": ["The barrier for hopping spans 0.007 eV among these 3 methods, or 0% of their mean size.", "The adsorption energy spans 1.194 eV among these 3 methods, or 24% of their mean size.", "They agree on the sign of each energy that more than one of them gives."], "rates_per_second": {"about": "At 25, 100, 250 and 400 °C, for crossing one copy of that saddle from the site that its barrier counts from, by transition-state theory with no tunnelling or recrossing. Every method takes r²SCAN+rVV10's prefactors, which treat the adatom alone, on a held slab, as a quantum harmonic oscillator. The prefactors haven't been checked against measurements, and an error of 0.1 eV in a barrier changes a rate 49-fold at 25 °C and 5.6-fold at 400 °C.", "hopping, in the easiest direction": {"prefactor": "2.1e12, 2.1e12, 2.1e12, 2.1e12 (from vibrations of 2.6, 4.1 and 7.4 THz at the site, and 5.3 and 7.0 THz across the saddle)", "r²SCAN+rVV10": "5.0e-13, 4.4e-8, 2.0e-2, 2.6e1", "PBEsol": "5.8e-13, 5.0e-8, 2.1e-2, 2.8e1", "RPBE": "6.6e-13, 5.5e-8, 2.3e-2, 3.0e1", "fastest_over_slowest": "1.3, 1.2, 1.2, 1.1"}}, "routes_in_r²SCAN+rVV10": {"barrier for hopping, in the easiest direction": "Routes of this height span the whole plane. On the corrected potential one of them has 2 moves, of 3.0 and 2.5 Å, and advances by (-5.5, 0.0) Å."}, "sites_and_saddles_in_r²SCAN+rVV10": {"lowest site": {"place": "0.3 Å from a long bridge (the lattice's own site)", "nearest_neighbours_A": "2 W at 2.44, 1 W at 2.67", "height_over_the_clean_slab's_outermost_atom_A": 1.52, "most_displaced_atom_of_the_slab": "Ga, by 0.13 Å", "adatom's_Bader_charge_e": -0.08, "adatom's_Hirshfeld_moment_muB": 0.0, "change_in_the_work_function_eV": -0.52, "atoms_around_the_adatom_A": "Mo 0.00 0.00 0.00; W -0.71 -1.47 -1.81; W 1.15 1.16 -1.81; W -1.62 1.14 -1.79; Ga 2.04 -1.44 -1.39; W 0.26 -0.18 -3.98; Ga -3.47 -1.49 -1.55; Ga 0.25 3.77 -1.55"}, "saddle of the hop": {"energy_over_the_lowest_site_eV": 1.457, "place": "0.2 Å from a short bridge", "nearest_neighbours_A": "1 W at 2.29", "height_over_the_clean_slab's_outermost_atom_A": 1.45, "most_displaced_atom_of_the_slab": "Ga, by 0.51 Å", "adatom's_Bader_charge_e": 0.04, "adatom's_Hirshfeld_moment_muB": 0.1, "cell's_moment_muB": 0.07, "change_in_the_work_function_eV": -0.46, "adatom's_rough_share_of_the_motion_along_the_path": 0.87, "atoms_around_the_adatom_A": "Mo 0.00 0.00 0.00; W -1.50 0.14 -1.72; Ga 1.77 0.20 -1.62; W -0.56 -2.39 -1.72; W 0.38 2.52 -1.66; W 2.17 -2.47 -1.73; W -2.37 2.75 -1.76; W 0.36 -1.12 -3.89"}, "other site 1": {"energy_over_the_lowest_site_eV": 0.317, "place": "a long bridge (the lattice's own site)", "nearest_neighbours_A": "1 W at 2.43, 1 Ga at 2.49, 2 W at 2.61", "height_over_the_clean_slab's_outermost_atom_A": 1.34, "most_displaced_atom_of_the_slab": "Ga, by 0.39 Å", "adatom's_Bader_charge_e": -0.09, "adatom's_Hirshfeld_moment_muB": 0.0, "change_in_the_work_function_eV": -0.43, "atoms_around_the_adatom_A": "Mo 0.00 0.00 0.00; W 1.02 1.45 -1.66; Ga -1.16 -1.64 -1.48; W 1.68 -1.25 -1.56; W -1.74 1.16 -1.56; W -0.03 -0.04 -3.79"}}, "clean_surface": {"work_function_eV": {"r²SCAN+rVV10": 4.78, "PBEsol": 4.77, "RPBE": 4.51}, "top_layer's_d_band_centre_from_the_Fermi_level_eV": {"r²SCAN+rVV10": {"W": 0.07}}}, "free_atom": {"moment_muB": {"r²SCAN+rVV10": 6.0, "PBEsol": 6.0, "RPBE": 6.0}}, "run_times": ["r²SCAN+rVV10 relaxation of a bulk metal in the DFT code (1 atoms): 9 s on 8 vCPUs (AMD EPYC).", "r²SCAN+rVV10 relaxation of a clean slab (64 atoms): 379 s on 16 vCPUs (AMD EPYC).", "search for sites and paths on the learned potential PET-MAD-S v1.6.0 (65 atoms): 1,330 s on 8 vCPUs (Intel Xeon).", "r²SCAN+rVV10 single points that steer the search in the DFT code, 10 runs (65 atoms): 152 to 762 s each on 16 vCPUs (AMD EPYC, AMD EPYC 9R45, Intel Xeon).", "search for sites and paths on the learned potential PET-OMAD-S v1.0.0, corrected to the DFT points so far (65 atoms): 438 s on 16 vCPUs (AMD EPYC).", "search for sites and paths on the learned potential PET-OMAD-S v1.0.0, corrected to the DFT points so far, 3 runs (65 atoms): 103 to 299 s each on 8 vCPUs (AMD EPYC, Intel Xeon).", "r²SCAN+rVV10 points that settle a minimum, and its search for lower states, in the DFT code, 2 runs (65 atoms): 461 to 1,011 s each on 16 vCPUs (AMD EPYC, Intel Xeon 6975P-C).", "r²SCAN+rVV10 points that settle a saddle, and its search for lower states, in the DFT code (65 atoms): 1,009 s on 16 vCPUs (AMD EPYC 9R45).", "r²SCAN+rVV10 single point of a clean slab, with the search for lower states, in the DFT code (64 atoms): 492 s on 16 vCPUs (AMD EPYC).", "r²SCAN+rVV10 states of a free atom in the DFT code (1 atoms): 25 s on 8 vCPUs (AMD EPYC).", "r²SCAN+rVV10 single points for the adatom's vibrations in the DFT code, 2 runs (65 atoms): 221 to 1,246 s each on 16 vCPUs (Intel Xeon).", "PBEsol relaxation of a bulk metal in the DFT code (1 atoms): 8 s on 8 vCPUs (AMD EPYC).", "PBEsol relaxation of a clean slab, 2 runs (64 atoms): 30 to 539 s each on 16 vCPUs (Intel Xeon, Intel Xeon 6975P-C).", "PBEsol single point of a clean slab, with the search for lower states, in the DFT code (64 atoms): 235 s on 16 vCPUs (Intel Xeon).", "PBEsol states of a free atom in the DFT code (1 atoms): 10 s on 8 vCPUs (AMD EPYC).", "PBEsol points that settle a minimum, and its search for lower states, in the DFT code (65 atoms): 323 s on 16 vCPUs (Intel Xeon).", "PBEsol points that settle a saddle, and its search for lower states, in the DFT code (65 atoms): 392 s on 16 vCPUs (AMD EPYC).", "RPBE relaxation of a bulk metal in the DFT code (1 atoms): 7 s on 8 vCPUs (AMD EPYC).", "RPBE relaxation of a clean slab, 2 runs (64 atoms): 34 to 394 s each on 16 vCPUs (Intel Xeon).", "RPBE single point of a clean slab, with the search for lower states, in the DFT code (64 atoms): 194 s on 16 vCPUs (AMD EPYC).", "RPBE states of a free atom in the DFT code (1 atoms): 9 s on 8 vCPUs (AMD EPYC).", "RPBE points that settle a minimum, and its search for lower states, in the DFT code (65 atoms): 604 s on 16 vCPUs (Intel Xeon).", "RPBE points that settle a saddle, and its search for lower states, in the DFT code (65 atoms): 1,292 s on 16 vCPUs (Intel Xeon)."]}